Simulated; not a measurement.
{"formula": "Mn3OF5", "space_group": "P-1", "property": "Bader charges", "method": {"name": "r²SCAN+U (U = 1.7 eV on Mn), with Bader's analysis of the density", "program": "our DFT code", "known_error": "In our tests on over 100 crystals, our DFT code's and VASP's mean charges of an element differed by 0.01 e in the median, and by about 0.3 e at most, in perchlorates, where our DFT code's match a calculation with all the electrons."}, "notes": ["Sites are numbered by element in the order of the structure's list, and are given only where an element's atoms differ by 0.05 e or more.", "A Bader charge is not an oxidation state: in a salt it's usually smaller, and in an alloy it also counts how the atoms share the space.", "Our own script averages the atoms' charges, and gives any maximum of the density on a bond between two like atoms of a non-metal or metalloid to those atoms.", "The remaining notes are on the crystal's structure and ground state.", "In our tests on five chlorides and bromides, the gap in r²SCAN with a U was up to 1.5 eV too narrow. We have tested no fluoride, whose gap may be several eV too narrow.", "r²SCAN+U can choose the wrong magnetic order, or give one to a crystal that really has none."], "caution": "The crystal's structure or ground state is in some doubt; see the notes after the results.", "values": {"mean_charges_e": {"Mn": 1.75, "O": -1.18, "F": -0.81}, "charges_of_unlike_sites_e": {"Mn1": 1.91, "Mn2": 1.91, "Mn3": 1.66, "Mn4": 1.68}, "mean_basin_volumes_Å3": {"Mn": 9.3, "O": 14.3, "F": 13.5}}, "structure": {"cell": {"a": 4.797, "b": 5.658, "c": 8.112, "alpha": 87.64, "beta": 89.32, "gamma": 86.64}, "sites": [["Mn", "1a", 0, 0, 0], ["Mn", "1e", 0.5, 0.5, 0], ["Mn", "2i", 0.0004, 0.3363, 0.6637], ["Mn", "2i", 0.4625, 0.8522, 0.6908], ["O", "2i", 0.2871, 0.781, 0.9196], ["F", "2i", 0.1775, 0.9768, 0.2306], ["F", "2i", 0.1898, 0.6418, 0.5697], ["F", "2i", 0.2144, 0.2786, 0.8941], ["F", "2i", 0.315, 0.4696, 0.221], ["F", "2i", 0.3199, 0.1494, 0.549]], "relaxed_in": "r²SCAN+U (U = 1.7 eV on Mn)", "starting_structure": "a calculated one from the Materials Project"}, "ground_state": {"method": "r²SCAN+U", "program": "our DFT code", "energy_above_hull_meV_per_atom": 42, "magnetic_order": "ferrimagnetic"}, "notes_on_the_results": {"notes": ["The remaining notes are on the crystal's structure and ground state.", "Another structure of this formula, one from the Materials Project in space group C2/m, lies 21 meV per atom below the crystal."]}, "run_times": {"this_property": ["Our DFT code, r²SCAN+U single point with Bader charges (18 atoms, 192 k-points, spin-polarised): 86 s on 16 vCPUs (Intel Xeon)."]}}